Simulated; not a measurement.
{"material": "amorphous Ta₀.₈B₀.₂O₂.₃ on Si₃Ge", "family": "amorphous insulators on silicon, germanium and other cubic channels", "design": {"channel": "Si3Ge", "host": "Ta", "guest": "B", "share": 0.2, "nitrogen": 0}, "what": "one cell of amorphous Ta₀.₈B₀.₂O₂.₃", "formula": "Ta24B6O69", "method": "Quenched from the melt with the learned potential PET-MAD, which also gave the vibrations, and relaxed with its cell in r²SCAN (our DFT code). The gap with vibrations is from one snapshot, so its difference from the gap at rest is noisy. A gap is at Γ. It passes over one filled level for every 20 anions, and up to as many empty ones that are spread over fewer than ten atoms. The optical permittivity is from r²SCAN in VASP.", "check_against_measurements": {"summary": "This method failed its check, against internal photoemission from one group on 12 channels and photoemission from seven groups on silicon. Between channels, a change in the insulator's conduction edge over the channel's valence edge was 0.68 eV off (root mean square), where 0.5 was allowed and predicting no change gives 0.70. A change of insulator was 0.69 eV off for electrons, against 0.64, and 0.87 for holes, against 0.92. Without silica, both were about twice as far off as predicting no change. Against internal photoemission, the conduction edges of insulators other than silica lay 0.5 eV too low on silicon, on average, and 0.5 eV too high on germanium. Barriers for holes were 0.7 eV too high on average, and Al₂O₃'s and HfO₂'s on silicon 0.9 to 2.3 eV too high. Nine of the alloy channels weren't compared, SiGe among them. The channel's gap, which the barrier for electrons subtracts, is unchecked, as are the density, the permittivity and the bonds.", "properties": {}}, "caveats": ["By our own rule, a cell is partly crystallised if its cations' strongest Bragg peak is over half a perfect crystal's. Glassy ones have 0.15 to 0.4 of it, and some lie between.", "The hybrid's gaps of these glasses can miss those of real films by about 2 eV either way. Silica's is 9.9 eV against a measured 8.9 (Afanas'ev and Stesmans, 2000)."], "quench_ps": 13.8, "partly_crystallised": false, "density_g_cm3": 5.765, "optical_permittivity_zz": 3.298, "gap_ev": {"r2scan": 4.146, "hse06": 5.223, "dielectric_dependent_pbe0": 6.5, "dielectric_dependent_pbe0_with_vibrations": 6.053}, "cations": {"B": {"anions_around": 3.167, "median_bond_angstrom": 1.375}, "Ta": {"anions_around": 5.542, "median_bond_angstrom": 1.939}}, "largest_force_left_ev_angstrom": 0.056, "structure_from_learned_potential": {"lattice_angstrom": [[11.618, 0.0, 0.0], [0.0, 11.618, 0.0], [0.0, 0.0, 11.618]], "sites_fractional": [["O", 0.0115, 0.4357, 0.627], ["Ta", 0.331, 0.1073, 0.6644], ["Ta", 0.901, 0.3401, 0.5477], ["O", 0.0098, 0.6514, 0.354], ["O", 0.0326, 0.8728, 0.3623], ["O", 0.291, 0.9896, 0.7648], ["O", 0.8603, 0.8566, 0.1762], ["B", 0.8248, 0.1869, 0.3279], ["O", 0.9866, 0.0004, 0.8557], ["O", 0.3686, 0.4716, 0.8003], ["Ta", 0.711, 0.318, 0.9803], ["O", 0.4631, 0.8795, 0.087], ["O", 0.3125, 0.622, 0.9263], ["O", 0.6122, 0.505, 0.7573], ["O", 0.7647, 0.3784, 0.621], ["Ta", 0.2731, 0.8341, 0.6901], ["O", 0.6942, 0.6211, 0.5575], ["O", 0.0965, 0.2371, 0.0838], ["Ta", 0.8265, 0.027, 0.854], ["O", 0.4802, 0.2951, 0.3234], ["O", 0.6188, 0.8424, 0.566], ["Ta", 0.6918, 0.746, 0.4487], ["O", 0.8307, 0.0524, 0.3219], ["O", 0.0383, 0.9752, 0.1069], ["Ta", 0.6578, 0.0325, 0.2881], ["O", 0.3441, 0.5475, 0.3858], ["O", 0.1951, 0.4931, 0.5677], ["O", 0.2681, 0.9743, 0.2122], ["Ta", 0.1052, 0.9054, 0.9432], ["O", 0.7787, 0.1688, 0.9078], ["Ta", 0.6296, 0.4751, 0.5821], ["O", 0.5846, 0.2921, 0.8746], ["O", 0.6693, 0.7525, 0.043], ["O", 0.25, 0.9672, 0.5654], ["O", 0.7739, 0.4336, 0.2375], ["O", 0.8493, 0.7901, 0.5029], ["O", 0.5317, 0.3368, 0.625], ["Ta", 0.5776, 0.905, 0.7087], ["O", 0.2784, 0.1918, 0.2324], ["O", 0.6953, 0.4724, 0.9645], ["O", 0.427, 0.8239, 0.7218], ["Ta", 0.6522, 0.6188, 0.8733], ["B", 0.0818, 0.5197, 0.5929], ["O", 0.6957, 0.1987, 0.3211], ["O", 0.0115, 0.4463, 0.2142], ["Ta", 0.0008, 0.7529, 0.4801], ["Ta", 0.3897, 0.1718, 0.3463], ["O", 0.0438, 0.631, 0.5812], ["Ta", 0.628, 0.3747, 0.2693], ["O", 0.8702, 0.2331, 0.4272], ["O", 0.6367, 0.2907, 0.1176], ["Ta", 0.967, 0.3178, 0.1345], ["O", 0.4726, 0.5491, 0.5807], ["O", 0.3783, 0.2286, 0.7659], ["Ta", 0.1647, 0.0964, 0.1458], ["O", 0.9037, 0.4587, 0.4306], ["O", 0.3358, 0.7567, 0.2894], ["O", 0.636, 0.4272, 0.4266], ["O", 0.5313, 0.4973, 0.2198], ["O", 0.4877, 0.0336, 0.6562], ["Ta", 0.4381, 0.6215, 0.2808], ["Ta", 0.8492, 0.7436, 0.0426], ["O", 0.5481, 0.6904, 0.3699], ["Ta", 0.4788, 0.3535, 0.7715], ["O", 0.176, 0.1737, 0.6574], ["B", 0.4051, 0.6258, 0.9992], ["O", 0.8767, 0.2209, 0.22], ["Ta", 0.3233, 0.5914, 0.5491], ["B", 0.0706, 0.1492, 0.6139], ["O", 0.8774, 0.3461, 0.0072], ["B", 0.3226, 0.5797, 0.8163], ["Ta", 0.9588, 0.9612, 0.2533], ["Ta", 0.8926, 0.5492, 0.2932], ["O", 0.0635, 0.0927, 0.2751], ["O", 0.1661, 0.8236, 0.8157], ["O", 0.3873, 0.6557, 0.1133], ["O", 0.3492, 0.1669, 0.4991], ["Ta", 0.3199, 0.8373, 0.1518], ["O", 0.2881, 0.6422, 0.7228], ["O", 0.8088, 0.6595, 0.904], ["Ta", 0.6104, 0.9015, 0.0187], ["O", 0.295, 0.7463, 0.5382], ["O", 0.563, 0.9566, 0.8806], ["O", 0.5113, 0.6083, 0.9574], ["O", 0.7733, 0.6529, 0.3376], ["B", 0.1319, 0.9608, 0.5589], ["O", 0.203, 0.8095, 0.0491], ["O", 0.6733, 0.8875, 0.3476], ["O", 0.975, 0.2153, 0.6293], ["O", 0.6268, 0.7546, 0.791], ["O", 0.8873, 0.6225, 0.1349], ["O", 0.9863, 0.7963, 0.9777], ["O", 0.1989, 0.0361, 0.9927], ["O", 0.0941, 0.8506, 0.5842], ["O", 0.7813, 0.9228, 0.9653], ["O", 0.7364, 0.9805, 0.7298], ["O", 0.0563, 0.0484, 0.5502], ["O", 0.6504, 0.0197, 0.1299], ["O", 0.4991, 0.0532, 0.3238]]}, "structure_after_r2scan": {"lattice_angstrom": [[11.79, 0.176, -0.205], [0.176, 11.724, -0.651], [-0.205, -0.651, 11.527]], "sites_fractional": [["O", 0.0317, 0.4553, 0.6105], ["Ta", 0.3252, 0.1387, 0.6651], ["Ta", 0.9064, 0.3641, 0.5434], ["O", 0.9987, 0.6543, 0.3539], ["O", 0.033, 0.8757, 0.3725], ["O", 0.296, 0.0243, 0.7623], ["O", 0.8715, 0.8499, 0.1812], ["B", 0.8197, 0.1855, 0.322], ["O", 0.9551, 0.9758, 0.878], ["O", 0.3644, 0.5032, 0.7391], ["Ta", 0.7005, 0.2988, 0.9833], ["O", 0.453, 0.8647, 0.0615], ["O", 0.3318, 0.6354, 0.9091], ["O", 0.6223, 0.5153, 0.7681], ["O", 0.7799, 0.4115, 0.6269], ["Ta", 0.2761, 0.8641, 0.6875], ["O", 0.7013, 0.6336, 0.559], ["O", 0.0874, 0.2154, 0.0967], ["Ta", 0.7962, 0.992, 0.8731], ["O", 0.4837, 0.2959, 0.3282], ["O", 0.6058, 0.8457, 0.57], ["Ta", 0.6932, 0.749, 0.4523], ["O", 0.8323, 0.0533, 0.3265], ["O", 0.0398, 0.9617, 0.1179], ["Ta", 0.6619, 0.0186, 0.2889], ["O", 0.3536, 0.5587, 0.3797], ["O", 0.2035, 0.52, 0.5464], ["O", 0.2726, 0.9612, 0.2042], ["Ta", 0.0904, 0.8931, 0.9468], ["O", 0.7545, 0.1349, 0.9437], ["Ta", 0.6358, 0.4934, 0.5877], ["O", 0.6009, 0.2987, 0.8537], ["O", 0.6806, 0.7196, 0.0662], ["O", 0.25, 0.9865, 0.5607], ["O", 0.7718, 0.4177, 0.2338], ["O", 0.8501, 0.7967, 0.509], ["O", 0.5343, 0.3656, 0.6263], ["Ta", 0.5662, 0.9417, 0.7014], ["O", 0.2826, 0.1814, 0.2403], ["O", 0.696, 0.4635, 0.0022], ["O", 0.4337, 0.856, 0.7238], ["Ta", 0.661, 0.5906, 0.9199], ["B", 0.0936, 0.5409, 0.5807], ["O", 0.6941, 0.1934, 0.3065], ["O", 0.0021, 0.4308, 0.2149], ["Ta", 0.0007, 0.7622, 0.4842], ["Ta", 0.3994, 0.1762, 0.353], ["O", 0.0487, 0.6515, 0.5846], ["Ta", 0.6281, 0.3639, 0.2712], ["O", 0.8612, 0.2504, 0.4213], ["O", 0.6173, 0.2771, 0.1097], ["Ta", 0.9544, 0.2977, 0.133], ["O", 0.4894, 0.5789, 0.5752], ["O", 0.3816, 0.2666, 0.7649], ["Ta", 0.1646, 0.0846, 0.1595], ["O", 0.901, 0.4728, 0.4284], ["O", 0.3359, 0.75, 0.2695], ["O", 0.6451, 0.4256, 0.4317], ["O", 0.5332, 0.484, 0.2239], ["O", 0.4883, 0.0658, 0.6539], ["Ta", 0.4425, 0.6192, 0.274], ["Ta", 0.8578, 0.731, 0.0496], ["O", 0.55, 0.6981, 0.3653], ["Ta", 0.4844, 0.3891, 0.7763], ["O", 0.1737, 0.1993, 0.6577], ["B", 0.4092, 0.5857, 0.9816], ["O", 0.8752, 0.2016, 0.2146], ["Ta", 0.3355, 0.6099, 0.5472], ["B", 0.0685, 0.1709, 0.6115], ["O", 0.8673, 0.3191, 1.0], ["B", 0.3292, 0.6076, 0.7917], ["Ta", 0.9654, 0.9627, 0.266], ["Ta", 0.8853, 0.5431, 0.2882], ["O", 0.0716, 0.0891, 0.2933], ["O", 0.168, 0.8533, 0.8074], ["O", 0.4097, 0.6346, 0.0962], ["O", 0.3531, 0.1818, 0.5053], ["Ta", 0.3213, 0.8205, 0.1322], ["O", 0.2931, 0.6839, 0.7161], ["O", 0.8055, 0.6344, 0.8991], ["Ta", 0.5984, 0.8502, 0.9942], ["O", 0.3057, 0.763, 0.5337], ["O", 0.5928, 0.9546, 0.8767], ["O", 0.4833, 0.5014, 0.9377], ["O", 0.765, 0.6496, 0.3313], ["B", 0.1341, 0.9764, 0.5573], ["O", 0.1965, 0.7938, 0.0357], ["O", 0.6827, 0.8912, 0.3665], ["O", 0.9776, 0.2427, 0.6228], ["O", 0.5611, 0.7235, 0.8852], ["O", 0.8931, 0.6095, 0.1332], ["O", 0.9856, 0.7727, 0.9743], ["O", 0.1842, 0.0215, 0.9976], ["O", 0.104, 0.8701, 0.5862], ["O", 0.771, 0.869, 0.9616], ["O", 0.735, 0.9777, 0.7222], ["O", 0.0551, 0.0624, 0.5525], ["O", 0.6461, 0.9658, 0.1366], ["O", 0.5063, 0.0552, 0.3258]]}, "run_times": ["r²SCAN and HSE06 on the channel's crystal in our DFT code (8 atoms): 120 s on 16 vCPUs (Intel Xeon).", "melt, quench and vibrations of the glass with PET-MAD, 6 runs (99 atoms): 1,955 to 2,280 s each on 4 vCPUs (AMD EPYC).", "r²SCAN relaxation of the glass in our DFT code, 6 runs (99 atoms): 195 to 463 s each on 16 vCPUs (AMD EPYC).", "levels of the glass in our DFT code, once with HSE06 and twice with dielectric-dependent PBE0, 6 runs (99 atoms): 195 to 840 s each on 16 vCPUs (AMD EPYC, Intel Xeon).", "melt and quench of the insulator on the channel with PET-MAD, 10 runs (216 atoms): 594 to 1,890 s each on 16 vCPUs (AMD EPYC, Intel Xeon).", "r²SCAN relaxation of the stack in our DFT code, 10 runs (216 atoms): 143 to 432 s each on 16 vCPUs (AMD EPYC, Intel Xeon)."]}